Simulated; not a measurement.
{"formula": "Ti6Ta2Mo", "space_group": "P-3", "property": "optical response and colour of a metal", "method": {"name": "r²SCAN", "program": "dft", "known_error": "In our tests on 21 metals, its reflectance near 633 nm missed the measured one by 4 percentage points in the median, but by 19 to 28 in copper, TiN and AuAl₂, and in an earlier test by 38 in VN."}, "notes": ["The spectrum is that of independent particles, without local fields or spin–orbit coupling. The free electrons' damping isn't calculated, but taken as 0.1 eV. The transitions between bands are smeared by 0.1 eV, and their lifetimes, which would smooth peaks and dips, are left out.", "A reflectance is a flat surface's at normal incidence, and the colour is that of its mirror reflection in daylight. They and ε are means over polarisations. The film is free-standing and has that mean ε, and the sunlight is AM1.5G. The sphere is far smaller than the wavelength, and a value for a range is a mean over photon energy. The dip is the lowest clear local minimum from 390 to 750 nm, and its place is only rough.", "The lowest plasmon is taken as the first energy at which ε₁ rises through zero with an ε₂ under 2, or under 5 if that zero is sharp. The strongest peak of energy loss can lie far higher. Over 8 eV ε₁ often grazes zero, so the plasmon can be many eV wide, and another zero could have counted. Its energy hasn't been tested against measurement."], "structure": {"cell": {"a": 7.937, "c": 2.827}, "sites": [["Ti", "6g", 0.0075, 0.3255, 0.2684], ["Ta", "2d", "1/3", "2/3", 0.7742], ["Mo", "1a", 0, 0, 0]], "relaxed_in": "r²SCAN", "starting_structure": "a calculated one from the Alexandria database"}, "values": {"unscreened_plasma_energy_of_free_electrons_eV": 2.22, "least_unscreened_plasma_energy_over_polarisations_eV": 1.92, "polarisation_of_plasmon_and_onset": "along c", "lowest_plasmon_eV": 9.65, "interband_onset_eV": null, "reflectance_percent": {"450 nm": 54, "550 nm": 59, "633 nm": 64, "650 nm": 64}, "permittivity_at_633_nm": {"ε1": -5.6, "ε2": 29}, "dip_in_reflectance": {"wavelength_nm": 400, "reflectance_percent": 53}, "interband_ε2": {"0.5 eV": 73, "0.75 eV": 59, "1 eV": 57, "1.25 eV": 49, "1.5 eV": 43, "2 eV": 28, "3 eV": 19, "5 eV": 11}, "plasmonic_quality_−ε1/ε2_at_633_nm": 0.19, "colour_CIELAB": {"L*": 81, "a*": 3, "b*": 5, "C*": 5}, "sunlight_absorbed_by_an_opaque_piece_percent": 38, "daylight_through_a_10_nm_film_percent": 18, "width_of_hyperbolic_range_eV": 0.0, "absorption_of_a_small_sphere_in_water_um2_per_um3": {"400 to 700 nm": 12, "700 to 1350 nm": 3.2}, "mean_interband_ε2_from_800_to_2500_nm": 55}, "ground_state": {"method": "r²SCAN", "program": "dft", "energy_above_hull_meV_per_atom": 78, "magnetic_order": "none"}, "notes_on_the_results": {"notes": ["The free electrons' plasma energy is 2.22 eV (1.9 across c and 2.7 along c). The plasmon is given for light polarised along c, where the crystal conducts best. That polarisation's ε₁ first rises through zero at 0.73 eV, but with an ε₂ of 51 that is too damped to count as a plasmon. The lowest zero that is sharp, or has little loss, is the plasmon at 9.65 eV.", "For light polarised along c, the ε₂ of the transitions between bands is already over 1 at 0.3 eV, the lowest energy that is looked at, so no onset is given. A clear window, in which it stays under 1 just above the plasmon, is looked for only where the plasmon lies under 5 eV.", "At 633 nm, by axis, ε is −10 + 30i across c and 3.6 + 29i along c. Depending on the polarisation, it reflects 67% across c and 58% along c, a contrast of 9 points.", "The absorption of a small sphere of it in water has no strong, clear peak between 0.5 and 5 eV, but rises to 42 μm² per μm³ by 5 eV. The sphere's plasmon needs ε₁ near −3.5 and a small ε₂.", "From 1.42 eV to 2.16 eV, ε₁ is negative for one polarisation and positive for another, and that is the widest of several such stretches. But to count as hyperbolic it has to be larger in size than ε₂ in both, and no such range is 0.05 eV wide. Within that stretch it comes nearest at 1.69 eV, where ε is −7.5 + 42i across c and 5.5 + 31i along c."]}, "run_times": {"this_property": ["r²SCAN single point with independent-particle optics (9 atoms, 375 k-points, 149 bands, k·p interpolation between the k-points): 2.0 min on 4 vCPUs (AMD EPYC)."]}}